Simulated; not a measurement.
{"formula": "Li2RhF6", "space_group": "P4_2/mnm", "property": "infrared spectrum", "method": {"name": "PBEsol+U (U = 3.5 eV on Rh), from the harmonic vibrations at Γ and the Born charges", "program": "dft", "known_error": "In our tests of r²SCAN on 200 measured infrared and Raman lines of 41 crystals, half of the frequencies were within 1.6% and nine in ten within 7%, soft ones worst, but no intensity was compared with a measurement; none of those tests was on a magnet or was in PBEsol+U."}, "notes": ["By symmetry, the optical modes are 4A1g + 2B1g + 4B2g + 6Eg, seen in Raman spectra alone; 4A2u + 8Eu, seen in infrared spectra alone; and A1u + 2A2g + 5B1u + B2u, seen in neither.", "Only a few kinds of bond are examined in naming a mode's motion, so it may also stretch others.", "The lines are at their harmonic, transverse frequencies, and a negative one is imaginary. Stability away from Γ wasn't calculated. Intensities are areas, averaged over directions and for a mole of the formula as it's written. A relative one has the largest as 100, and is null where symmetry forbids the line. Brackets give the direction of the field that is absorbed. Only the main shares of the kinetic energy are given.", "The remaining notes are on the crystal's structure and ground state.", "r²SCAN can choose the wrong magnetic order, or give one to a crystal that really has none."], "caution": "The crystal's structure or ground state is in some doubt; see the notes after the results.", "structure": {"cell": {"a": 4.609, "c": 9.041}, "sites": [["Li", "4e", 0, 0, 0.3335], ["Rh", "2a", 0, 0, 0], ["F", "4f", 0.2917, 0.2917, 0], ["F", "8j", 0.3042, 0.3042, 0.3401]], "relaxed_in": "r²SCAN", "starting_structure": "a measured one from the Crystallography Open Database"}, "values": {"infrared_active_lines": 12, "strongest_line_cm-1": null, "as_calculated_for_the_unstable_structure": {"strongest_line_cm-1": 562, "its_intensity_km_per_mol": 823, "total_intensity_km_per_mol": 2837, "highest_polar_longitudinal_frequency_cm-1": 649, "lines": [{"frequency_cm-1": -81, "symmetry": "Eg", "relative_intensity": null, "raman_active": true, "kinetic_energy": "F 57%, Li 43%"}, {"frequency_cm-1": 61, "symmetry": "B1g", "relative_intensity": null, "raman_active": true, "kinetic_energy": "F 100%", "motion": "turns RhF₆ groups"}, {"frequency_cm-1": 79, "symmetry": "Eu (⊥ c)", "relative_intensity": 0, "raman_active": false, "kinetic_energy": "Rh 51%, F 47%", "motion": "shifts RhF₆ groups"}, {"frequency_cm-1": 99, "symmetry": "A2g", "relative_intensity": null, "raman_active": false, "kinetic_energy": "F 100%", "motion": "turns RhF₆ groups"}, {"frequency_cm-1": 119, "symmetry": "B1u", "relative_intensity": null, "raman_active": false, "kinetic_energy": "Rh 56%, F 43%", "motion": "shifts RhF₆ groups"}, {"frequency_cm-1": 138, "symmetry": "Eg", "relative_intensity": null, "raman_active": true, "kinetic_energy": "F 85%", "motion": "turns RhF₆ groups"}, {"frequency_cm-1": 161, "symmetry": "Eg", "relative_intensity": null, "raman_active": true, "kinetic_energy": "F 89%", "motion": "turns RhF₆ groups"}, {"frequency_cm-1": 213, "symmetry": "A1u", "relative_intensity": null, "raman_active": false, "kinetic_energy": "F 100%", "motion": "bends RhF₆ groups"}, {"frequency_cm-1": 228, "symmetry": "Eu (⊥ c)", "relative_intensity": 3, "raman_active": false, "kinetic_energy": "F 86%", "motion": "bends RhF₆ groups"}, {"frequency_cm-1": 235, "symmetry": "Eu (⊥ c)", "relative_intensity": 63, "raman_active": false, "kinetic_energy": "Li 60%, F 35%"}, {"frequency_cm-1": 238, "symmetry": "B1g", "relative_intensity": null, "raman_active": true, "kinetic_energy": "F 100%", "motion": "bends RhF₆ groups"}, {"frequency_cm-1": 239, "symmetry": "B2u", "relative_intensity": null, "raman_active": false, "kinetic_energy": "F 100%", "motion": "bends RhF₆ groups"}, {"frequency_cm-1": 244, "symmetry": "Eg", "relative_intensity": null, "raman_active": true, "kinetic_energy": "F 96%", "motion": "bends RhF₆ groups"}, {"frequency_cm-1": 251, "symmetry": "A2g", "relative_intensity": null, "raman_active": false, "kinetic_energy": "F 100%", "motion": "bends RhF₆ groups"}, {"frequency_cm-1": 261, "symmetry": "Eu (⊥ c)", "relative_intensity": 3, "raman_active": false, "kinetic_energy": "F 66%, Rh 21%", "motion": "bends RhF₆ groups"}, {"frequency_cm-1": 267, "symmetry": "B1u", "relative_intensity": null, "raman_active": false, "kinetic_energy": "F 56%, Li 42%", "motion": "bends RhF₆ groups"}, {"frequency_cm-1": 272, "symmetry": "B2g", "relative_intensity": null, "raman_active": true, "kinetic_energy": "F 90%", "motion": "bends RhF₆ groups"}, {"frequency_cm-1": 278, "symmetry": "A1g", "relative_intensity": null, "raman_active": true, "kinetic_energy": "F 100%", "motion": "bends RhF₆ groups"}, {"frequency_cm-1": 283, "symmetry": "Eg", "relative_intensity": null, "raman_active": true, "kinetic_energy": "Li 72%, F 28%"}, {"frequency_cm-1": 287, "symmetry": "Eu (⊥ c)", "relative_intensity": 7, "raman_active": false, "kinetic_energy": "F 56%, Li 39%", "motion": "bends RhF₆ groups"}, {"frequency_cm-1": 304, "symmetry": "A2u (∥ c)", "relative_intensity": 16, "raman_active": false, "kinetic_energy": "F 69%, Li 23%", "motion": "bends RhF₆ groups"}, {"frequency_cm-1": 331, "symmetry": "Eu (⊥ c)", "relative_intensity": 48, "raman_active": false, "kinetic_energy": "Li 76%, F 24%"}, {"frequency_cm-1": 332, "symmetry": "B1u", "relative_intensity": null, "raman_active": false, "kinetic_energy": "F 91%", "motion": "bends RhF₆ groups"}, {"frequency_cm-1": 336, "symmetry": "A2u (∥ c)", "relative_intensity": 31, "raman_active": false, "kinetic_energy": "Li 54%, F 44%"}, {"frequency_cm-1": 347, "symmetry": "B1u", "relative_intensity": null, "raman_active": false, "kinetic_energy": "Li 54%, F 45%"}, {"frequency_cm-1": 354, "symmetry": "A2u (∥ c)", "relative_intensity": 26, "raman_active": false, "kinetic_energy": "F 72%, Li 16%", "motion": "bends RhF₆ groups"}, {"frequency_cm-1": 367, "symmetry": "Eg", "relative_intensity": null, "raman_active": true, "kinetic_energy": "Li 54%, F 46%"}, {"frequency_cm-1": 370, "symmetry": "A1g", "relative_intensity": null, "raman_active": true, "kinetic_energy": "Li 99%"}, {"frequency_cm-1": 458, "symmetry": "B2g", "relative_intensity": null, "raman_active": true, "kinetic_energy": "Li 74%, F 26%"}, {"frequency_cm-1": 537, "symmetry": "A1g", "relative_intensity": null, "raman_active": true, "kinetic_energy": "F 99%", "motion": "stretches Rh–F antisymmetrically"}, {"frequency_cm-1": 549, "symmetry": "B2g", "relative_intensity": null, "raman_active": true, "kinetic_energy": "F 86%", "motion": "stretches Rh–F antisymmetrically"}, {"frequency_cm-1": 562, "symmetry": "Eu (⊥ c)", "relative_intensity": 100, "raman_active": false, "kinetic_energy": "F 70%, Rh 30%", "motion": "stretches Rh–F antisymmetrically"}, {"frequency_cm-1": 564, "symmetry": "A2u (∥ c)", "relative_intensity": 46, "raman_active": false, "kinetic_energy": "F 65%, Rh 34%", "motion": "stretches Rh–F antisymmetrically"}, {"frequency_cm-1": 580, "symmetry": "Eu (⊥ c)", "relative_intensity": 0, "raman_active": false, "kinetic_energy": "F 67%, Rh 29%", "motion": "stretches Rh–F antisymmetrically"}, {"frequency_cm-1": 587, "symmetry": "A1g", "relative_intensity": null, "raman_active": true, "kinetic_energy": "F 100%", "motion": "stretches Rh–F symmetrically"}, {"frequency_cm-1": 588, "symmetry": "B2g", "relative_intensity": null, "raman_active": true, "kinetic_energy": "F 98%", "motion": "stretches Rh–F symmetrically"}, {"frequency_cm-1": 641, "symmetry": "B1u", "relative_intensity": null, "raman_active": false, "kinetic_energy": "F 65%, Rh 32%", "motion": "stretches Rh–F antisymmetrically"}]}}, "ground_state": {"method": "r²SCAN", "program": "dft", "energy_above_hull_meV_per_atom": 0, "magnetic_order": "ferromagnetic", "kind_of_order_is_decided_in_this_method": false}, "notes_on_the_results": {"notes": ["In r²SCAN the gap is under 0.3 eV, so the crystal was relaxed again in PBEsol+U, with a U of 3.5 eV on Rh. These results are for that crystal, and the structure that is given is the one from which it began. The new cell is 1.4% larger, and its gap on the k-mesh is 0.94 eV.", "No line or strength counts as a value, since the structure is unstable.", "The Born charges, as means over directions and each element's atoms, are 1.24 for Li, 3.36 for Rh and −0.97 for F. A line's dipole needn't follow from the mean Born charges, since their principal values run from −1.97 to −0.47 for F.", "An imaginary frequency means that in PBEsol+U the crystal would distort along that vibration. Moving the atoms along the vibration at 81i cm⁻¹ would lower the space group to P2_1/c or C2/m, or further, depending on how its components are combined.", "The remaining notes are on the crystal's structure and ground state.", "The magnetic order is undecided, since the lowest states are too close to rank with confidence.", "The gap depends on the order: in r²SCAN and on the same k-points, another state, with opposed spins and no net moment, has a gap that is 0.16 eV wider.", "Without a U, the gap in r²SCAN of a compound with moments on an open d shell can be several times too narrow.", "The ground state leaves out spin–orbit coupling, which is strong on Rh, and can change or remove the moments, and with them the order and any gap."]}, "run_times": {"this_property": ["PBEsol+U single point, 6 runs (18 atoms, spin-polarised): from 7 s (32 k-points, light settings) to 26 s (256 k-points) on 4 vCPUs (AMD EPYC), summing to 77 s.", "PBEsol+U search for the lowest filling of the orbitals, 2 runs (18 atoms, 18 k-points, spin-polarised, light settings): 6 to 85 s each on 4 vCPUs (AMD EPYC).", "PBEsol+U relaxation (18 atoms, 100 k-points, spin-polarised, 6 steps): 10 s on 16 vCPUs (AMD EPYC).", "PBEsol+U single point with band energies (18 atoms, 192 k-points, bands at 73 k-points, spin-polarised): 9 s on 16 vCPUs (AMD EPYC).", "PBEsol+U single point with band energies (18 atoms, 192 k-points, bands at 6 k-points, spin-polarised): 20 s on 4 vCPUs (AMD EPYC).", "PBEsol+U DFPT Γ-point phonons, permittivity and Born charges with their ground state (18 atoms, 128 k-points, further k-points of its own for the field's response, spin-polarised): 2.1 min on 16 vCPUs (AMD EPYC).", "Together these used 51 vCPU-minutes."]}}